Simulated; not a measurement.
{"formula": "MgCdTe2", "space_group": "P3m1", "property": "point defect", "of": {"defect": "Te vacancy", "site": ["Te", "1a", 0, 0, 0.6266]}, "method": {"name": "r²SCAN+rVV10 supercell at one k-point, searched from several starting structures in PBEsol, corrected for its size, and set against HSE06's band edges", "program": "VASP 6.6.1, with our DFT code for the band edges and the permittivity, and pydefect 0.10.1 for the correction", "known_error": "Seven anion vacancies' levels were 0.6 eV from measured ones on average; formation energies were 0.5 eV off for Schottky and Frenkel pairs, nearly all in halides, and a like calculation of neutral oxygen vacancies was 0.8 eV off."}, "notes": ["Charges from +2 to −4 were calculated, in a supercell of 48 atoms whose images lie 11.8 Å apart. There, at one mean-value k-point, away from Γ, VASP relaxed 20 defect structures with PBEsol, and then, with r²SCAN+rVV10, the best at each charge that the defect held. A relaxation stops, often at its first step in the second functional, once it is predicted to gain under 4 meV more in the first or 8 meV in the second, and that gain is counted. One that runs out of steps may have up to 50 meV left. The size correction (after Kumagai and Oba) uses a static permittivity of 8.5 to 8.7 by axis. Of two sites it is on the one that is lowest at a charge of +2, by 0.51 eV in PBEsol. Its other charges were started only there, and on another site its levels may differ.", "The remaining notes are on the crystal's structure and ground state.", "The gap in r²SCAN+rVV10 is typically 20 to 30% too narrow, by our tests.", "With spin–orbit coupling a gap in r²SCAN+rVV10 is usually too narrow, so it needn't be nearer the real one than the gap without."], "caution": "Some of these results are doubtful; see the notes after them.", "values": {"host_band_gap_eV": 2.22, "stable_charges": [2, 0, -2], "further_charges_may_be_stable": true, "transition_levels": [{"charges": "+2/0", "above_valence_band_eV": 0.97, "below_conduction_band_eV": 1.25}, {"charges": "0/-2", "above_valence_band_eV": 2.01, "below_conduction_band_eV": 0.22}], "formation_energy_with_fermi_level_at_valence_band_top_eV": {"+2": -0.15, "0": 1.79, "-1": 3.84, "-2": 5.8, "-3": 8.96}, "formation_energy_with_fermi_level_in_mid_gap_eV": 1.79, "growth_for_these_energies": {"favours_the_defect": "most", "chemical_potentials_from_elements_at_0_K_eV": {"Te": -1.03}, "in_equilibrium_with": ["elemental Cd", "solid CdTe from the Materials Project"]}, "opposite_growth": {"chemical_potentials_from_elements_at_0_K_eV": {"Te": -0.09}, "in_equilibrium_with": ["solid MgTe from the Materials Project", "solid MgTe₂ from the Materials Project"], "adds_to_formation_energy_eV": 0.95}}, "structure": {"cell": {"a": 4.584, "c": 7.483}, "sites": [["Mg", "1a", 0, 0, 0], ["Cd", "1b", "1/3", "2/3", 0.4951], ["Te", "1a", 0, 0, 0.6266], ["Te", "1b", "1/3", "2/3", 0.1175]], "relaxed_in": "r²SCAN+rVV10", "starting_structure": "a calculated one from the Alexandria database"}, "ground_state": {"method": "r²SCAN+rVV10", "program": "our DFT code", "energy_above_hull_meV_per_atom": 4, "magnetic_order": "none"}, "notes_on_the_results": {"notes": ["Aligned by the mean electrostatic potential, HSE06's valence-band top lies 0.24 eV below r²SCAN+rVV10's, and its conduction-band bottom 0.14 eV above r²SCAN+rVV10's, whose gap is 1.84 eV with the supercell's settings. These values leave out spin–orbit coupling, which narrows the ground state's gap by 0.25 eV. Unless it is said below, a deep level stays put while those edges move, so its depth changes by that edge's shift.", "The level (+2/0) takes more than one electron at once (negative U), and there the charge +1 lies 0.41 eV higher with its electron self-trapped (and its self-interaction taken out). The level (0/−2) takes more than one electron at once, but there the charge −1 lies 0.05 eV higher, so near that a negative U isn't shown.", "At a charge of +2, one Mg atom nearby moves 1.4 Å away from the site, and then has 4 Te at 2.73 to 3.13 Å. At a charge of 0, one Mg atom nearby moves 1.5 Å away from the site, and then has 4 Te at 2.75 to 3.04 Å. At a charge of −2, one Cd atom nearby moves 1.4 Å towards the site, and then has 1 Mg at 2.90 Å, 2 Te at 3.02 to 3.12 Å and 1 Cd at 3.19 Å, while one other Cd atom moves 1.3 Å towards the site.", "These energies put the crystal 4 meV per atom above its competing phases of other formulas, which is within the functional's error, so it is taken as level with them, which narrows the chemical potentials' range or fixes them.", "The following capture's numbers are only for information, and aren't settled, since one of its two states is never stable. At a charge of +1 the defect can capture a hole from the valence-band top, which frees 1.38 eV. The atoms then move, by 15.0 amu^½ Å in mass-weighted distance, and give 1.03 eV to phonons, so the emission peaks at 0.35 eV. Of that relaxation, 0.09 eV is the correction for the cell's size, mostly for the ions' polarisation beyond it. The motion and its forces are only those within the cell. By the forces that set off that motion, the phonons' mean energy is 9 meV, and so the Huang–Rhys factor is 112. That makes the band 0.23 eV wide at half its height in the cold, and 0.55 eV at 300 K. The two states' parabolas cross 0.03 eV up, which is the classical barrier to capture without light. Any error in HSE06's gap passes into these energies. This capture is at the level (+2/+1), 1.38 eV above the valence-band top and 0.84 eV below the conduction-band bottom. That isn't among the levels above, since the state at a charge of +1 misses being stable by 0.41 eV where it comes nearest. In that state the electron traps itself. 41% of its orbital is on one Cd, with 31% in all on three Te nearby. The Cd's 3 bonds to Te, of 2.74 Å, lengthen by between 0.16 and 0.20 Å. The Cd moves 1.16 Å relative to those neighbours.", "That near the conduction-band bottom, and at so high a charge, (0/−2) may not lie in the gap at all, given the error of the correction for the cell's size.", "With the Fermi level at the valence-band top, the formation energy is 1.23 eV at a charge of +1 and 12.01 eV at −4. By these runs those charges are never stable, and in a larger cell the defect may not keep −4.", "With the Fermi level less than 0.08 eV above the valence-band top its energy is below zero, so it would form until it had pushed the Fermi level back.", "The size correction reaches 2.0 eV, so the energy at a charge of −3 is less sure. Only the nearest neighbours are listed, so longer bonds may be left out.", "Another form of this crystal is 1 meV per atom lower, so this one may be unstable to a distortion that this supercell can't hold."]}, "run_times": {"this_property": ["Our DFT code, r²SCAN single point, 2 runs (4 atoms): 5 s (75 k-points) and 7 s (320 k-points) on 4 vCPUs (AMD EPYC).", "Our DFT code, r²SCAN single point with band energies, 3 runs (4 atoms): from 5 s (75 k-points, bands at 7 k-points) to 9 s (75 k-points, bands at 68 k-points) on 4 vCPUs (AMD EPYC), summing to 22 s.", "Our DFT code, HSE06 single point with band energies (4 atoms, 75 k-points, bands at 1 k-point): 17 s on 16 vCPUs (AMD EPYC).", "Our DFT code, r²SCAN DFPT Γ-point phonons, permittivity and Born charges with their ground state (4 atoms, 144 k-points, further k-points of its own for the field's response): 69 s on 4 vCPUs (AMD EPYC).", "pydefect, finite-size charge corrections, 26 runs: 2 to 5 s each on 4 vCPUs (AMD EPYC), summing to 74 s.", "Its runs, timed or not, include those on the perfect crystal, and any on an element, but not those behind its hull of competing phases."]}}